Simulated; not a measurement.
{"formula": "YNiP", "space_group": "P-6m2", "property": "electric field gradients and quadrupole couplings", "method": {"name": "r²SCAN", "program": "our DFT code", "known_error": "In our tests on 74 crystals, 83 quadrupole couplings of various elements lay typically 10% from the measured ones, and within 25% four times in five, though small ones can be far off."}, "notes": ["The gradients are for atoms at rest. Vzz is the tensor's principal value of largest size. A coupling is the size of eQVzz/h, for the isotope's tabulated quadrupole moment Q (Stone, IAEA, INDC(NDS)-0833, 2021). A site's number counts its element's sites in the structure's order."], "caution": "Some of these results are doubtful; see the notes after them.", "values": {"sites": {"Y1": {"Vzz_1e21_V_per_m2": 0.68, "asymmetry": 0.0}, "Y2": {"Vzz_1e21_V_per_m2": -1.2, "asymmetry": 0.0}, "Ni1": {"Vzz_1e21_V_per_m2": 4.69, "asymmetry": 0.0, "Vzz_axis": "along c", "isotope": "61Ni", "quadrupole_coupling_size_MHz": 18.4, "highest_NQR_line_MHz": 9.19}, "Ni2": {"Vzz_1e21_V_per_m2": 4.75, "asymmetry": 0.0, "Vzz_axis": "along c", "isotope": "61Ni", "quadrupole_coupling_size_MHz": 18.6, "highest_NQR_line_MHz": 9.31}, "P1": {"Vzz_1e21_V_per_m2": 0.12, "asymmetry": 0.0}, "P2": {"Vzz_1e21_V_per_m2": -0.13, "asymmetry": 0.0}}}, "structure": {"cell": {"a": 3.868, "c": 11.698}, "sites": [["Y", "1a", 0, 0, 0], ["Y", "2g", 0, 0, 0.3328], ["Ni", "1d", "1/3", "2/3", 0.5], ["Ni", "2i", "2/3", "1/3", 0.162], ["P", "1f", "2/3", "1/3", 0.5], ["P", "2h", "1/3", "2/3", 0.1692]], "relaxed_in": "r²SCAN", "starting_structure": "a calculated one from the Alexandria database"}, "ground_state": {"method": "r²SCAN", "program": "our DFT code", "energy_above_hull_meV_per_atom": 0, "magnetic_order": "none"}, "notes_on_the_results": {"notes": ["By Löwdin's projections, Ni1's d orbitals hold 8.91 electrons, and dxy + dx²−y² − (dxz + dyz)/2 − dz² is −0.11, with z along the axis of Vzz; Ni2's d orbitals hold 8.91 electrons, and dxy + dx²−y² − (dxz + dyz)/2 − dz² is −0.09, with z along the axis of Vzz. These counts move charge from anions to cations, so they compare only between sites with like neighbours, and to about 0.03 electron. A positive imbalance makes Vzz more positive, but uneven p orbitals, which aren't counted, often outweigh it.", "The gradient at Ni1 and Ni2 is less sure than the known error says. In our repeats of gradients over 0.3 × 10²¹ V/m² that passed our other checks, our DFT code's and VASP's sizes differed by over a quarter at 17 of 48 sites of Ni and 12 of 44 of Ir, against 4% of all others.", "At Y1, Y2, P1 and P2, a coarser mesh of k-points may change the gradient by up to a quarter, or by 0.04 × 10²¹ V/m² where it is small."]}, "run_times": {"this_property": ["Our DFT code, r²SCAN single point with electric field gradients (9 atoms, 3,087 k-points): 22 s on 16 vCPUs (Intel Xeon).", "Our DFT code, r²SCAN single point with electric field gradients (9 atoms, 1,734 k-points): 46 s on 4 vCPUs (Intel Xeon).", "Our DFT code, r²SCAN single point (9 atoms, 845 k-points): 38 s on 4 vCPUs (Intel Xeon).", "Together these used 11 vCPU-minutes."]}}